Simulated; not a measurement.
{"formula": "Sc5RhPd2", "space_group": "Pbam", "property": "Bader charges", "method": {"name": "r²SCAN, with Bader's analysis of the density", "program": "our DFT code", "known_error": "In our tests on over 100 crystals, our DFT code's and VASP's mean charges of an element differed by 0.01 e in the median, and by about 0.3 e at most, in perchlorates, where our DFT code's match a calculation with all the electrons."}, "notes": ["Sites are numbered by element in the order of the structure's list, and are given only where an element's atoms differ by 0.05 e or more.", "A Bader charge is not an oxidation state: in a salt it's usually smaller, and in an alloy it also counts how the atoms share the space.", "Our own script averages the atoms' charges, and gives any maximum of the density on a bond between two like atoms of a non-metal or metalloid to those atoms.", "Electrons between the atoms, as in an electride, count as an atom's unless the density has a maximum there."], "structure": {"cell": {"a": 6.153, "b": 11.009, "c": 4.578}, "sites": [["Sc", "2a", 0, 0, 0], ["Sc", "4g", 0.1523, 0.2845, 0], ["Sc", "4h", 0.1735, 0.6018, 0.5], ["Rh", "2c", 0, 0.5, 0], ["Pd", "4h", 0.1001, 0.8569, 0.5]], "relaxed_in": "r²SCAN", "starting_structure": "a calculated one from the Alexandria database"}, "values": {"mean_charges_e": {"Sc": 1.43, "Rh": -2.76, "Pd": -2.2}, "charges_of_unlike_sites_e": {"Sc1": 1.46, "Sc2": 1.38, "Sc3": 1.47}, "mean_basin_volumes_Å3": {"Sc": 12.2, "Rh": 33.0, "Pd": 30.4}}, "ground_state": {"method": "r²SCAN", "program": "our DFT code", "energy_above_hull_meV_per_atom": 38, "magnetic_order": "none"}, "run_times": {"this_property": ["Our DFT code, r²SCAN single point with Bader charges (16 atoms, 288 k-points): 21 s on 16 vCPUs (Intel Xeon)."]}}